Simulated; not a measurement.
{"formula": "Sr3MgRu2O9", "space_group": "P-3m1", "property": "band gap", "method": {"name": "HSE06, without phonons or spin–orbit coupling", "program": "dft", "known_error": "In our one test on a magnet of a 4d or 5d metal HSE06's gap was about 2 eV wider than the measured one, and in 44 magnetic insulators of 3d metals it missed by 0.7 eV on average."}, "notes": ["Excitations within a partly filled d shell can absorb light far below this gap.", "The remaining notes are on the crystal's structure and ground state.", "r²SCAN can choose the wrong magnetic order, or give one to a crystal that really has none."], "caution": "The crystal's structure or ground state is in some doubt; see the notes after the results.", "structure": {"cell": {"a": 5.562, "c": 6.815}, "sites": [["Sr", "1a", 0, 0, 0], ["Sr", "2d", "1/3", "2/3", 0.3371], ["Mg", "1b", 0, 0, 0.5], ["Ru", "2d", "1/3", "2/3", 0.8288], ["O", "3e", 0.5, 0, 0], ["O", "6i", 0.1713, 0.8287, 0.6727]], "relaxed_in": "r²SCAN", "starting_structure": "a calculated one from the Alexandria database"}, "values": {"band_gap_eV": 2.57, "gap_type": "indirect", "valence_top_at": "L", "conduction_bottom_at": "M", "least_direct_gap_eV": 2.62, "least_direct_gap_at": "L"}, "ground_state": {"method": "r²SCAN", "program": "dft", "energy_above_hull_meV_per_atom": 0, "band_gap_eV": 1.23, "magnetic_order": "antiferromagnetic"}, "notes_on_the_results": {"notes": ["The remaining notes are on the crystal's structure and ground state.", "The ground state leaves out spin–orbit coupling, which is strong on Ru, and can change or remove the moments, and with them the order and any gap."]}, "run_times": {"this_property": ["HSE06 single point with band energies (15 atoms, 36 k-points, bands at 3 k-points, spin-polarised): 39 s on 16 vCPUs (AMD EPYC)."]}}